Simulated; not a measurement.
{"pair": "Mn–Tc", "atomic_numbers": [25, 43], "series": ["Short-range repulsion between Mn and another atom", "Short-range repulsion between Tc and another atom"], "about": "The energy of two neutral atoms as they're pushed together, over that of the separate atoms in the same method. It sets how an ion scatters and slows in plasma etching, sputtering and implantation. Each value is that of the lowest electronic state found with the nuclei at rest. A real collision can be too fast to stay in that state, and can eject electrons, and in a solid the neighbours change the last few eV.", "method": "All-electron calculations in PySCF, spin-unrestricted, with scalar relativity (spin-free X2C), Gaussian nuclei, density fitting and no spin–orbit coupling. The basis is Dyall's uncontracted all-electron triple-zeta one, to which we added even-tempered diffuse functions, and d and f functions in its gaps. It has no counterpoise correction. Of the functionals, r²SCAN is the main one, and only ωB97M-V has a term for dispersion.", "search": "At each distance r²SCAN searched the spins and the numbers of filled σ, π, δ and φ orbitals, in the like double-zeta basis, with real orbitals and the symmetry C2v. It moved one electron at a time, tried the neighbouring distances' configurations and orbitals, and tried opposite spins on the two atoms. The other methods ranked up to twelve of its configurations within 2 eV of its lowest, in that basis. Its own lowest few and each of theirs were then run in the triple-zeta basis, where each method gives its lowest. They all start from r²SCAN's orbitals, so they can miss a state that it puts higher or lacks, as where Hartree–Fock would part the two spins further, or slide into another of the same symmetry. No solution's stability was tested, so one may be a saddle point, and too high. For each free atom, up to eight within 2 eV were run in every method. A d-block atom was also run from every high-spin filling of its s and d orbitals, and of their hybrids. Under about 100 eV, Hartree–Fock then made a like search of its own for the pair, and gives the lower of its two results. MP2 and CCSD(T) weren't run on that search's states. Since r²SCAN doesn't keep Tc's d⁵s², every method, with MP2 and CCSD(T), was also run under about 15 eV from the free atoms' Hartree–Fock orbitals, with Tc in that state and any spins opposed, and gives its lowest result.", "correlated_methods": "CCSD(T) is unrestricted MP2 in the triple-zeta basis, plus the difference between CCSD(T) and MP2 in the double-zeta one, without its highest empty orbitals. For the pair it's the lowest over the configurations that are lowest in r²SCAN, ωB97M-V or MP2. A run with an amplitude over 0.6 has broken down, and isn't counted, for the pair or for an atom. CCSD(T) also needs the same Hartree–Fock determinant in both bases. So under 100 eV it isn't given where a jump in the difference between their MP2 correlation energies suggests otherwise, as at about 0.2% of points. MP2 and CCSD(T) correlate the outer 30 of the 68 electrons, and are given only at distances where a gap still lies between those and the rest. In MP2 tests of four heavy pairs that freeze shallow shells, that raised the repulsion by up to 4% at 20 to 110 eV, and by up to 16% at a few eV.", "formulas": "ZBL, Kr–C and Molière aren't calculations of this pair. They're the general screened Coulomb formulas that simulators of sputtering and implantation use, with the last two on Firsov's screening length, as in SDTrimSP's manual (Mutzke et al., report IPP 2019-02).", "numerical_checks": "A sample of 89 pairs was searched again, about twice as widely. Atoms with open d shells are the hardest to search, and there is one such atom in 39 of those pairs, and two in 14. Of the sample's 1845 distances, the second search was over 0.05 eV lower at 5 (at worst by 0.08 eV, for Mg–La at 2.2 Å, or 4% of its energy of 2.11 eV), and the first at 4 (at worst by 0.12 eV, for Br–Zr at 2 Å, or 7.1% of its energy of -1.67 eV). At 24 test geometries of 12 pairs, a much finer grid, exact integrals on the same density, and dropping fewer nearly dependent functions each moved r²SCAN's repulsion by at most 0.004 eV, and at most 0.7%.", "lab_check": "This sort of pair hasn't been checked against measurements, which we have only for pairs of noble gases. Pairs of noble gases missed our check against 26 curves of 14 pairs, which were fitted to the scattering of fast beams between 1954 and 1974, and mostly come from one review (Leonas, Sov. Phys. Usp. 15, 266 (1973)). At the middles of those curves, from 0.4 to 78 eV, r²SCAN's closest approach is off by a mean 5.4% (the mark was 5%, the signed mean is +3.7% and the worst 13%), CCSD(T)'s by 5.4% and the ZBL formula's by 9.7%. In its changes between pairs, of a mean 0.61 Å, r²SCAN is off by 21% (the mark was a third), with the right sign in 219 of the 222 over 0.1 Å.", "doubts": ["Some of these results are doubtful; see the notes after them."], "free_atoms_in_r²SCAN": {"Mn": {"spin": 5, "highest_filled_level_eV": -4.55}, "Tc": {"spin": 5, "highest_filled_level_eV": -3.62}}, "energies_eV": [{"distance_Å": 0.25, "r²SCAN": 10927.7, "LDA": 10902.4, "PBE0": 10921.4, "ωB97M-V": 10926.9, "Hartree–Fock": 10938.5, "ZBL": 11050.0, "Kr–C": 10814.7, "Molière": 10850.9}, {"distance_Å": 0.3, "r²SCAN": 7118.9, "LDA": 7098.7, "PBE0": 7114.5, "ωB97M-V": 7118.6, "Hartree–Fock": 7130.5, "MP2": 7125.0, "CCSD(T)": 7126.3, "ZBL": 7149.5, "Kr–C": 7039.5, "Molière": 7323.1}, {"distance_Å": 0.35, "r²SCAN": 4754.8, "LDA": 4738.6, "PBE0": 4751.9, "ωB97M-V": 4754.8, "Hartree–Fock": 4765.2, "MP2": 4758.4, "CCSD(T)": 4760.0, "ZBL": 4829.6, "Kr–C": 4772.4, "Molière": 5171.6}, {"distance_Å": 0.4, "r²SCAN": 3314.7, "LDA": 3300.9, "PBE0": 3312.9, "ωB97M-V": 3315.1, "Hartree–Fock": 3326.4, "MP2": 3317.2, "CCSD(T)": 3319.7, "ZBL": 3374.1, "Kr–C": 3337.7, "Molière": 3770.3}, {"distance_Å": 0.45, "r²SCAN": 2373.2, "LDA": 2360.7, "PBE0": 2371.4, "ωB97M-V": 2373.5, "Hartree–Fock": 2383.6, "MP2": 2375.3, "CCSD(T)": 2377.3, "ZBL": 2421.9, "Kr–C": 2393.4, "Molière": 2812.3}, {"distance_Å": 0.5, "r²SCAN": 1737.0, "LDA": 1726.3, "PBE0": 1735.4, "ωB97M-V": 1737.7, "Hartree–Fock": 1745.4, "MP2": 1739.2, "CCSD(T)": 1740.8, "ZBL": 1777.3, "Kr–C": 1752.3, "Molière": 2133.4}, {"distance_Å": 0.6, "r²SCAN": 974.6, "LDA": 966.7, "PBE0": 974.0, "ωB97M-V": 975.8, "Hartree–Fock": 983.9, "MP2": 975.8, "CCSD(T)": 978.2, "ZBL": 1008.1, "Kr–C": 987.4, "Molière": 1272.4}, {"distance_Å": 0.7, "r²SCAN": 528.2, "LDA": 522.1, "PBE0": 527.5, "ωB97M-V": 528.7, "Hartree–Fock": 534.7, "MP2": 527.9, "CCSD(T)": 529.7, "ZBL": 602.6, "Kr–C": 586.1, "Molière": 784.0}, {"distance_Å": 0.8, "r²SCAN": 291.8, "LDA": 286.9, "PBE0": 291.6, "ωB97M-V": 292.5, "Hartree–Fock": 298.8, "MP2": 290.9, "CCSD(T)": 293.1, "ZBL": 374.4, "Kr–C": 361.8, "Molière": 494.0}, {"distance_Å": 0.9, "r²SCAN": 166.7, "LDA": 162.6, "PBE0": 166.9, "ωB97M-V": 167.6, "Hartree–Fock": 174.7, "MP2": 165.1, "CCSD(T)": 168.1, "ZBL": 239.7, "Kr–C": 229.9, "Molière": 316.4}, {"distance_Å": 1.0, "r²SCAN": 97.1, "LDA": 93.08, "PBE0": 97.36, "ωB97M-V": 98.04, "Hartree–Fock": 106.2, "MP2": 94.71, "CCSD(T)": 98.55, "ZBL": 157.3, "Kr–C": 149.4, "Molière": 205.3}, {"distance_Å": 1.1, "r²SCAN": 56.3, "LDA": 52.31, "PBE0": 56.81, "ωB97M-V": 57.42, "Hartree–Fock": 66.55, "MP2": 53.02, "CCSD(T)": 57.71, "ZBL": 105.5, "Kr–C": 98.77, "Molière": 134.5}, {"distance_Å": 1.2, "r²SCAN": 31.65, "LDA": 27.56, "PBE0": 32.19, "ωB97M-V": 32.88, "Hartree–Fock": 42.51, "MP2": 27.23, "ZBL": 72.03, "Kr–C": 66.15, "Molière": 88.87}, {"distance_Å": 1.3, "r²SCAN": 16.82, "LDA": 12.74, "PBE0": 17.47, "ωB97M-V": 18.13, "Hartree–Fock": 28.37, "MP2": 10.73, "CCSD(T)": 18.02, "ZBL": 50.03, "Kr–C": 44.76, "Molière": 59.14}, {"distance_Å": 1.4, "r²SCAN": 8.205, "LDA": 4.169, "PBE0": 9.057, "ωB97M-V": 9.715, "Hartree–Fock": 20.29, "MP2": 0.53, "CCSD(T)": 9.597, "ZBL": 35.29, "Kr–C": 30.54, "Molière": 39.58}, {"distance_Å": 1.5, "r²SCAN": 3.483, "LDA": -0.506, "PBE0": 4.521, "ωB97M-V": 5.196, "Hartree–Fock": 15.25, "MP2": -2.315, "CCSD(T)": 4.886, "ZBL": 25.25, "Kr–C": 20.98, "Molière": 26.63}, {"distance_Å": 1.6, "r²SCAN": 1.113, "LDA": -2.838, "PBE0": 2.297, "ωB97M-V": 2.996, "Hartree–Fock": 11.54, "MP2": 3.454, "CCSD(T)": 2.306, "ZBL": 18.31, "Kr–C": 14.49, "Molière": 18.0}, {"distance_Å": 1.8, "r²SCAN": -0.271, "LDA": -3.951, "PBE0": 0.793, "ωB97M-V": 1.506, "Hartree–Fock": 6.429, "MP2": 2.732, "CCSD(T)": 1.394, "ZBL": 9.959, "Kr–C": 7.003, "Molière": 8.312}, {"distance_Å": 2.0, "r²SCAN": -1.125, "LDA": -3.101, "PBE0": -0.415, "ωB97M-V": 0.355, "Hartree–Fock": 3.759, "MP2": 1.398, "CCSD(T)": 0.668, "ZBL": 5.635, "Kr–C": 3.432, "Molière": 3.887}], "closest_approach": {"about": "The turning point of a head-on collision with that energy in the centre-of-mass frame, by interpolating each method's energies.", "values": [{"energy_eV": 1, "distance_Å": {"r²SCAN": 1.609, "LDA": 1.46, "PBE0": 1.77, "ωB97M-V": 1.872, "CCSD(T)": 1.898, "ZBL": 2.676, "Kr–C": 2.353, "Molière": 2.364}, "formulas'_errors_in_%_of_r²SCAN's_distance": {"ZBL": 66.3, "Kr–C": 46.2, "Molière": 46.9}, "of_the_methods_but_Hartree–Fock": {"spread_in_%_of_r²SCAN's_distance": 27.3, "against_ZBL": "all stop the atoms closer together"}}, {"energy_eV": 3, "distance_Å": {"r²SCAN": 1.515, "LDA": 1.42, "PBE0": 1.559, "ωB97M-V": 1.6, "MP2": 1.744, "CCSD(T)": 1.559, "ZBL": 2.235, "Kr–C": 2.038, "Molière": 2.069}, "formulas'_errors_in_%_of_r²SCAN's_distance": {"ZBL": 47.5, "Kr–C": 34.5, "Molière": 36.5}, "of_the_methods_but_Hartree–Fock": {"spread_in_%_of_r²SCAN's_distance": 21.4, "against_ZBL": "all stop the atoms closer together"}}, {"energy_eV": 10, "distance_Å": {"r²SCAN": 1.374, "LDA": 1.326, "PBE0": 1.385, "ωB97M-V": 1.395, "Hartree–Fock": 1.649, "MP2": 1.305, "CCSD(T)": 1.394, "ZBL": 1.799, "Kr–C": 1.701, "Molière": 1.752}, "formulas'_errors_in_%_of_r²SCAN's_distance": {"ZBL": 30.9, "Kr–C": 23.9, "Molière": 27.5}, "of_the_methods_but_Hartree–Fock": {"spread_in_%_of_r²SCAN's_distance": 6.5, "against_ZBL": "all stop the atoms closer together"}}, {"energy_eV": 30, "distance_Å": {"r²SCAN": 1.209, "LDA": 1.188, "PBE0": 1.212, "ωB97M-V": 1.216, "Hartree–Fock": 1.285, "MP2": 1.187, "CCSD(T)": 1.214, "ZBL": 1.448, "Kr–C": 1.405, "Molière": 1.47}, "formulas'_errors_in_%_of_r²SCAN's_distance": {"ZBL": 19.8, "Kr–C": 16.2, "Molière": 21.6}, "of_the_methods_but_Hartree–Fock": {"spread_in_%_of_r²SCAN's_distance": 2.4, "against_ZBL": "all stop the atoms closer together"}}, {"energy_eV": 100, "distance_Å": {"r²SCAN": 0.995, "LDA": 0.987, "PBE0": 0.995, "ωB97M-V": 0.996, "Hartree–Fock": 1.013, "MP2": 0.99, "CCSD(T)": 0.997, "ZBL": 1.114, "Kr–C": 1.097, "Molière": 1.171}, "formulas'_errors_in_%_of_r²SCAN's_distance": {"ZBL": 12.0, "Kr–C": 10.3, "Molière": 17.8}, "of_the_methods_but_Hartree–Fock": {"spread_in_%_of_r²SCAN's_distance": 1.0, "against_ZBL": "all stop the atoms closer together"}}, {"energy_eV": 300, "distance_Å": {"r²SCAN": 0.795, "LDA": 0.792, "PBE0": 0.795, "ωB97M-V": 0.796, "Hartree–Fock": 0.799, "MP2": 0.795, "CCSD(T)": 0.796, "ZBL": 0.849, "Kr–C": 0.841, "Molière": 0.912}, "formulas'_errors_in_%_of_r²SCAN's_distance": {"ZBL": 6.8, "Kr–C": 5.7, "Molière": 14.7}, "of_the_methods_but_Hartree–Fock": {"spread_in_%_of_r²SCAN's_distance": 0.5, "against_ZBL": "all stop the atoms closer together"}}, {"energy_eV": 1000, "distance_Å": {"r²SCAN": 0.596, "LDA": 0.594, "PBE0": 0.596, "ωB97M-V": 0.596, "Hartree–Fock": 0.597, "MP2": 0.596, "CCSD(T)": 0.596, "ZBL": 0.602, "Kr–C": 0.598, "Molière": 0.649}, "formulas'_errors_in_%_of_r²SCAN's_distance": {"ZBL": 1.0, "Kr–C": 0.3, "Molière": 9.0}, "of_the_methods_but_Hartree–Fock": {"spread_in_%_of_r²SCAN's_distance": 0.3, "against_ZBL": "all stop the atoms closer together"}}, {"energy_eV": 3000, "distance_Å": {"r²SCAN": 0.4146, "LDA": 0.4139, "PBE0": 0.4145, "ωB97M-V": 0.4146, "Hartree–Fock": 0.4151, "MP2": 0.4147, "CCSD(T)": 0.4148, "ZBL": 0.4173, "Kr–C": 0.4157, "Molière": 0.4387}, "formulas'_errors_in_%_of_r²SCAN's_distance": {"ZBL": 0.7, "Kr–C": 0.3, "Molière": 5.8}, "of_the_methods_but_Hartree–Fock": {"spread_in_%_of_r²SCAN's_distance": 0.2, "against_ZBL": "all stop the atoms closer together"}}]}, "momentum_transfer_cross_section": {"about": "The classical scattering integral of 1 − cos θ over the impact area, at that energy in the centre-of-mass frame, by our own quadrature. A calculated curve counts only where it's positive, so the pair's attraction is left out. The nuclear stopping is the energy that the moving atom loses to one at rest, integrated over the impact area, and so is that area times half its loss in a head-on collision. It's for the elements' mean masses, and leaves out electronic stopping.", "values": [{"energy_eV": 100, "area_Å²": {"r²SCAN": 3.54, "LDA": 3.49, "PBE0": 3.53, "ωB97M-V": 3.54, "ZBL": 4.57, "Kr–C": 4.41, "Molière": 4.96}, "formulas'_errors_in_%_of_r²SCAN's_area": {"ZBL": 29.1, "Kr–C": 24.6, "Molière": 40.0}, "nuclear_stopping": {"Mn on Tc": {"energy_in_the_laboratory_eV": 156, "eV_Å²": {"r²SCAN": 254.0, "ZBL": 328.0}}, "Tc on Mn": {"energy_in_the_laboratory_eV": 278, "eV_Å²": {"r²SCAN": 454.0, "ZBL": 585.0}}}}, {"energy_eV": 300, "area_Å²": {"r²SCAN": 2.32, "LDA": 2.31, "PBE0": 2.32, "ωB97M-V": 2.32, "ZBL": 2.73, "Kr–C": 2.67, "Molière": 3.11}, "formulas'_errors_in_%_of_r²SCAN's_area": {"ZBL": 17.4, "Kr–C": 15.0, "Molière": 33.9}, "nuclear_stopping": {"Mn on Tc": {"energy_in_the_laboratory_eV": 468, "eV_Å²": {"r²SCAN": 501.0, "ZBL": 588.0}}, "Tc on Mn": {"energy_in_the_laboratory_eV": 835, "eV_Å²": {"r²SCAN": 893.0, "ZBL": 1050.0}}}}, {"energy_eV": 1000, "area_Å²": {"r²SCAN": 1.35, "LDA": 1.35, "PBE0": 1.35, "ωB97M-V": 1.35, "ZBL": 1.43, "Kr–C": 1.41, "Molière": 1.67}, "formulas'_errors_in_%_of_r²SCAN's_area": {"ZBL": 5.7, "Kr–C": 4.2, "Molière": 23.7}, "nuclear_stopping": {"Mn on Tc": {"energy_in_the_laboratory_eV": 1561, "eV_Å²": {"r²SCAN": 970.0, "ZBL": 1030.0}}, "Tc on Mn": {"energy_in_the_laboratory_eV": 2782, "eV_Å²": {"r²SCAN": 1730.0, "ZBL": 1830.0}}}}, {"energy_eV": 3000, "area_Å²": {"r²SCAN": 0.712, "LDA": 0.709, "PBE0": 0.711, "ωB97M-V": 0.712, "ZBL": 0.718, "Kr–C": 0.712, "Molière": 0.821}, "formulas'_errors_in_%_of_r²SCAN's_area": {"ZBL": 0.9, "Kr–C": 0.1, "Molière": 15.3}, "nuclear_stopping": {"Mn on Tc": {"energy_in_the_laboratory_eV": 4683, "eV_Å²": {"r²SCAN": 1530.0, "ZBL": 1550.0}}, "Tc on Mn": {"energy_in_the_laboratory_eV": 8346, "eV_Å²": {"r²SCAN": 2740.0, "ZBL": 2760.0}}}}]}, "electronic_states": {"about": "In r²SCAN. The screening is the energy as a share of the bare nuclei's repulsion. The spin is the excess of electrons with one spin over those with the other, or 2S. Where S² is well over S(S + 1), the determinant mixes several spin states, and its spin needn't be the true ground state's. Other methods' spins are given where their lowest configuration's differs. A dipole is positive if the second atom's end is. The next configuration's energy is over the lowest's, and is given only where one that was run lies within 1 eV. It has to differ in its numbers of σ, π, δ or φ electrons, or of doubly filled orbitals.", "values": [{"distance_Å": 0.25, "screening": 0.176, "electrons": "28 σ, 28 π, 12 δ", "spin": 0, "S²": 0.0, "highest_filled_level_eV": -4.58, "dipole_D": -0.73, "starts_tried": 4}, {"distance_Å": 0.3, "screening": 0.138, "electrons": "28 σ, 28 π, 12 δ", "spin": 0, "S²": 0.0, "highest_filled_level_eV": -7.33, "dipole_D": 3.25, "starts_tried": 5}, {"distance_Å": 0.35, "screening": 0.108, "electrons": "28 σ, 28 π, 12 δ", "spin": 0, "S²": 0.0, "highest_filled_level_eV": -7.18, "dipole_D": 1.82, "starts_tried": 5}, {"distance_Å": 0.4, "screening": 0.0857, "electrons": "28 σ, 28 π, 12 δ", "spin": 0, "S²": 0.0, "highest_filled_level_eV": -5.75, "dipole_D": 0.4, "starts_tried": 7}, {"distance_Å": 0.45, "screening": 0.069, "electrons": "28 σ, 28 π, 12 δ", "spin": 0, "S²": 0.0, "highest_filled_level_eV": -4.02, "dipole_D": -0.74, "starts_tried": 15}, {"distance_Å": 0.5, "screening": 0.0561, "electrons": "29 σ, 28 π, 11 δ", "spin": 2, "S²": 2.01, "highest_filled_level_eV": -3.56, "dipole_D": 0.3, "spin_in_other_methods": {"LDA": 0, "MP2": 0}, "next_configuration_eV": 0.28, "starts_tried": 23}, {"distance_Å": 0.6, "screening": 0.0378, "electrons": "29 σ, 29 π, 10 δ", "spin": 4, "S²": 6.01, "highest_filled_level_eV": -3.27, "dipole_D": 1.7, "next_configuration_eV": 0.29, "starts_tried": 30}, {"distance_Å": 0.7, "screening": 0.0239, "electrons": "30 σ, 30 π, 8 δ", "spin": 2, "S²": 2.06, "highest_filled_level_eV": -3.97, "dipole_D": -0.13, "next_configuration_eV": 0.18, "starts_tried": 23}, {"distance_Å": 0.8, "screening": 0.0151, "electrons": "30 σ, 30 π, 8 δ", "spin": 2, "S²": 2.09, "highest_filled_level_eV": -4.04, "dipole_D": 0.11, "next_configuration_eV": 0.46, "starts_tried": 20}, {"distance_Å": 0.9, "screening": 0.00969, "electrons": "30 σ, 30 π, 8 δ", "spin": 2, "S²": 2.13, "highest_filled_level_eV": -4.2, "dipole_D": 0.15, "next_configuration_eV": 0.2, "starts_tried": 20}, {"distance_Å": 1.0, "screening": 0.00627, "electrons": "30 σ, 29 π, 9 δ", "spin": 2, "S²": 2.04, "highest_filled_level_eV": -3.44, "dipole_D": -0.29, "spin_in_other_methods": {"Hartree–Fock": 0}, "next_configuration_eV": 0.29, "starts_tried": 24}, {"distance_Å": 1.1, "screening": 0.004, "electrons": "30 σ, 29 π, 9 δ", "spin": 2, "S²": 2.11, "highest_filled_level_eV": -3.42, "dipole_D": -0.1, "spin_in_other_methods": {"Hartree–Fock": 0}, "next_configuration_eV": 0.07, "starts_tried": 19}, {"distance_Å": 1.2, "screening": 0.00245, "electrons": "30 σ, 28 π, 10 δ", "spin": 2, "S²": 2.01, "highest_filled_level_eV": -3.08, "dipole_D": -0.16, "spin_in_other_methods": {"MP2": 0}, "next_configuration_eV": 0.28, "starts_tried": 33}, {"distance_Å": 1.3, "screening": 0.00141, "electrons": "30 σ, 28 π, 10 δ", "spin": 2, "S²": 2.01, "highest_filled_level_eV": -2.9, "dipole_D": -0.02, "next_configuration_eV": 0.48, "starts_tried": 34}, {"distance_Å": 1.4, "screening": 0.000742, "electrons": "30 σ, 28 π, 10 δ", "spin": 2, "S²": 2.04, "highest_filled_level_eV": -3.01, "dipole_D": 0.11, "next_configuration_eV": 0.59, "starts_tried": 34}, {"distance_Å": 1.5, "screening": 0.000338, "electrons": "30 σ, 28 π, 10 δ", "spin": 2, "S²": 2.04, "highest_filled_level_eV": -3.27, "dipole_D": 0.27, "next_configuration_eV": 0.65, "starts_tried": 33}, {"distance_Å": 1.6, "screening": 0.000115, "electrons": "30 σ, 28 π, 10 δ", "spin": 2, "S²": 2.05, "highest_filled_level_eV": -3.45, "dipole_D": 0.36, "next_configuration_eV": 0.62, "starts_tried": 36}, {"distance_Å": 1.8, "screening": -3.15e-05, "electrons": "30 σ, 29 π, 9 δ", "spin": 2, "S²": 3.34, "highest_filled_level_eV": -3.36, "dipole_D": 0.62, "next_configuration_eV": 0.17, "starts_tried": 43}, {"distance_Å": 2.0, "screening": -0.000145, "electrons": "30 σ, 30 π, 8 δ", "spin": 2, "S²": 4.73, "highest_filled_level_eV": -3.55, "dipole_D": 0.7, "spin_in_other_methods": {"MP2": 0}, "next_configuration_eV": 0.23, "starts_tried": 62}]}, "convergence_with_the_basis": [{"distance_Å": 0.4, "r²SCAN_eV": {"double_zeta": 3348.4, "triple_zeta": 3314.7, "quadruple_zeta": 3309.4}, "triple_over_quadruple_in_%": 0.2}, {"distance_Å": 0.8, "r²SCAN_eV": {"double_zeta": 296.5, "triple_zeta": 291.8, "quadruple_zeta": 290.8}, "triple_over_quadruple_in_%": 0.3}, {"distance_Å": 1.2, "r²SCAN_eV": {"double_zeta": 32.38, "triple_zeta": 31.65, "quadruple_zeta": 31.46}, "triple_over_quadruple_in_%": 0.6}, {"distance_Å": 1.5, "r²SCAN_eV": {"double_zeta": 3.735, "triple_zeta": 3.483, "quadruple_zeta": 3.434}, "triple_over_quadruple_in_%": 1.4}], "against_VASP": {"about": "How close VASP's PAW files can come. These are other runs than those above: r²SCAN without spin and with Fermi smearing of 0.3 eV, for the pair and its atoms, so that both codes treat spin and occupations alike. The values are free energies. VASP had its PBE-made files, a cubic box of 11 Å and the stated cutoff. Its error is against PySCF with all electrons, and includes those of its frozen cores, its overlapping spheres, its cutoff and its box, and that of PySCF's basis. The box's reached 3.5% in tests with Cs, at 3 eV. VASP's error is given as a percentage only where the all-electron repulsion is over 3 eV. A null is a run that didn't converge or finish, as VASP's may not where its spheres overlap far.", "values": [{"distance_Å": 0.9, "all_electrons_eV": 159.1, "VASP_eV": {"Mn and Tc at 400 eV": 8.234, "Mn_pv and Tc_pv at 400 eV": 185.3, "Mn_sv_GW and Tc_sv_GW at 900 eV": 219.2}, "error_in_%": {"Mn and Tc at 400 eV": -94.8, "Mn_pv and Tc_pv at 400 eV": 16.5, "Mn_sv_GW and Tc_sv_GW at 900 eV": 37.8}}, {"distance_Å": 1.0, "all_electrons_eV": 89.33, "VASP_eV": {"Mn and Tc at 400 eV": -7.741, "Mn_pv and Tc_pv at 400 eV": 99.7, "Mn_sv_GW and Tc_sv_GW at 900 eV": 115.9}, "error_in_%": {"Mn and Tc at 400 eV": -108.7, "Mn_pv and Tc_pv at 400 eV": 11.6, "Mn_sv_GW and Tc_sv_GW at 900 eV": 29.8}}, {"distance_Å": 1.1, "all_electrons_eV": 48.48, "VASP_eV": {"Mn and Tc at 400 eV": -13.51, "Mn_pv and Tc_pv at 400 eV": 50.25, "Mn_sv_GW and Tc_sv_GW at 900 eV": 58.57}, "error_in_%": {"Mn and Tc at 400 eV": -127.9, "Mn_pv and Tc_pv at 400 eV": 3.6, "Mn_sv_GW and Tc_sv_GW at 900 eV": 20.8}}, {"distance_Å": 1.2, "all_electrons_eV": 23.92, "VASP_eV": {"Mn and Tc at 400 eV": -13.7, "Mn_pv and Tc_pv at 400 eV": 23.88, "Mn_sv_GW and Tc_sv_GW at 900 eV": 27.7}, "error_in_%": {"Mn and Tc at 400 eV": -157.2, "Mn_pv and Tc_pv at 400 eV": -0.2, "Mn_sv_GW and Tc_sv_GW at 900 eV": 15.8}}, {"distance_Å": 1.3, "all_electrons_eV": 9.257, "VASP_eV": {"Mn and Tc at 400 eV": -11.8, "Mn_pv and Tc_pv at 400 eV": 10.04, "Mn_sv_GW and Tc_sv_GW at 900 eV": 10.67}, "error_in_%": {"Mn and Tc at 400 eV": -227.4, "Mn_pv and Tc_pv at 400 eV": 8.5, "Mn_sv_GW and Tc_sv_GW at 900 eV": 15.3}}, {"distance_Å": 1.4, "all_electrons_eV": 0.78, "VASP_eV": {"Mn and Tc at 400 eV": -10.2, "Mn_pv and Tc_pv at 400 eV": 2.385, "Mn_sv_GW and Tc_sv_GW at 900 eV": 1.274}}, {"distance_Å": 1.5, "all_electrons_eV": -3.863, "VASP_eV": {"Mn and Tc at 400 eV": -9.384, "Mn_pv and Tc_pv at 400 eV": -2.144, "Mn_sv_GW and Tc_sv_GW at 900 eV": -3.684}}, {"distance_Å": 1.6, "all_electrons_eV": -6.193, "VASP_eV": {"Mn and Tc at 400 eV": -8.91, "Mn_pv and Tc_pv at 400 eV": -4.814, "Mn_sv_GW and Tc_sv_GW at 900 eV": -6.101}}, {"distance_Å": 1.8, "all_electrons_eV": -7.36, "VASP_eV": {"Mn and Tc at 400 eV": -8.024, "Mn_pv and Tc_pv at 400 eV": -6.86, "Mn_sv_GW and Tc_sv_GW at 900 eV": -7.309}}, {"distance_Å": 2.0, "all_electrons_eV": -6.681, "VASP_eV": {"Mn and Tc at 400 eV": -6.856, "Mn_pv and Tc_pv at 400 eV": -6.576, "Mn_sv_GW and Tc_sv_GW at 900 eV": -6.651}}, {"distance_Å": 2.2, "all_electrons_eV": null, "VASP_eV": {"Mn and Tc at 400 eV": -5.598, "Mn_pv and Tc_pv at 400 eV": -5.532, "Mn_sv_GW and Tc_sv_GW at 900 eV": -5.537}}]}, "notes_on_the_results": {"doubts": ["r²SCAN's lowest free Tc atom has a hybrid of s and dz², where Hartree–Fock's and CCSD(T)'s is d⁵s². So their curves end in unlike atoms, and r²SCAN's last few eV are less sure, as are the formulas' errors against them.", "CCSD(T) isn't given at 1.2 Å, where its two bases seem to have ended in unlike determinants.", "At 1.4, 1.5, 1.6, 1.8, 2 Å a coupled-cluster amplitude is over 0.25, so one determinant describes the pair poorly, and MP2 and CCSD(T) are less sure there.", "At 1.3, 1.4, 1.5 Å MP2 is over 1.5 eV and over 10% from CCSD(T), so its second order isn't enough there."]}, "run_times": ["a free atom's levels in PySCF, in r²SCAN and then Hartree–Fock, to choose its frozen core, 2 runs (1 atoms): 6 to 7 s each on 16 vCPUs (AMD EPYC).", "all-electron runs of a free atom in PySCF: a search of its configurations in r²SCAN, and then LDA, PBE0, ωB97M-V, Hartree–Fock, MP2 and CCSD(T), 2 runs (1 atoms): 37 to 128 s each on 16 vCPUs (AMD EPYC).", "all-electron runs of the pair at each distance in PySCF: a search of its configurations in r²SCAN, and then LDA, PBE0, ωB97M-V, Hartree–Fock, MP2 and CCSD(T) (2 atoms): 10,862 s on 32 vCPUs (AMD EPYC).", "a search of the pair's configurations, in all-electron Hartree–Fock in PySCF (2 atoms): 4,075 s on 16 vCPUs (AMD EPYC).", "all-electron runs of a free atom in PySCF, from each high-spin filling of its s and d orbitals: r²SCAN, LDA, PBE0, ωB97M-V, Hartree–Fock, MP2 and CCSD(T), 2 runs (1 atoms): 79 to 650 s each on 16 vCPUs (Intel Xeon).", "all-electron runs of the pair in PySCF, in each method, from its free atoms' Hartree–Fock orbitals (2 atoms): 2,571 s on 16 vCPUs (Intel Xeon).", "all-electron r²SCAN single points without spin in PySCF, of the pair and its atoms (2 atoms): 248 s on 16 vCPUs (AMD EPYC)."]}